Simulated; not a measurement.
{"formula": "RaSrI4", "space_group": "R-3m", "property": "refractive index and optical absorption", "method": {"name": "r²SCAN+rVV10 by independent particles, moved to HSE06's gap, without excitons, local fields, phonons or spin–orbit coupling", "program": "dft", "known_error": "In our tests on 54 crystals with direct gaps over 1.2 eV, it missed the refractive index measured below the gap by 3% on average, while Abbe numbers were about a quarter too high, and absorption near the edge was often only half the measured."}, "notes": ["If p, d or f levels of I form a band edge, spin–orbit coupling mixes them, which can brighten a weak or forbidden transition, though not one that parity forbids.", "The onsets rest on HSE06's gap, which is too narrow in such halides, and leave out excitons, which lower a real edge and so take back part of that error. In our tests on five, that gap lay from 1.5 eV under the measured edge of absorption to 0.3 above it.", "Coordinates of k are in the reciprocal axes of the conventional cell.", "The remaining notes are on the crystal's structure and ground state.", "Nearly all the compounds of Ra from which the hull is built are copies of like elements' compounds, so a missing competing phase is likelier than usual.", "The gap of a halide in r²SCAN+rVV10 is typically 25 to 35% too narrow, by our tests."], "caution": "Some of these results are doubtful; see the notes after them.", "values": {"refractive_index_at_long_wavelengths": 1.93, "electronic_permittivity": 3.73, "refractive_index_at_589_nm": 1.99, "refractive_index_at_589_nm_by_polarisation": {"across c": 1.99, "along c": 1.98}, "birefringence_at_long_wavelengths": 0.001, "birefringence_at_589_nm": 0.002, "abbe_number": 24, "onset_of_direct_absorption_at_1_per_μm_eV": 4.95, "onset_above_band_gap_eV": 0.63, "onset_of_direct_absorption_at_10_per_μm_eV": 5.25, "direct_absorption_at_589_nm_per_μm": 0, "efficiency_of_an_ideal_solar_cell_0.5_μm_thick_by_direct_absorption_percent": 0.0}, "structure": {"cell": {"a": 5.817, "c": 28.191}, "sites": [["Ra", "3a", 0, 0, 0], ["Sr", "3b", 0, 0, 0.5], ["I", "6c", 0, 0, 0.1297], ["I", "6c", 0, 0, 0.3795]], "relaxed_in": "r²SCAN+rVV10", "starting_structure": "a guess, made by putting other elements into another crystal's structure, with its cell estimated from like compounds, by learned potentials and a fit to DFT's volumes"}, "ground_state": {"method": "r²SCAN+rVV10", "program": "dft", "energy_above_hull_meV_per_atom": 53, "magnetic_order": "none"}, "notes_on_the_results": {"notes": ["Every transition is moved up by 0.56 eV, which makes the least direct gap 4.31 eV, as in HSE06. That is also its band gap.", "The transition across r²SCAN+rVV10's least direct gap, at the zone-boundary point k = (0, 0.5, 1), is forbidden or nearly so: its Kane energy 2|p|²/m is under 0.01 eV. The first transition at that point whose mean Kane energy is 1 eV or more lies 1.77 eV higher.", "Direct absorption that is under 1 per μm, but can still matter in a thick piece, begins at the least direct gap of 4.31 eV.", "The polarisations' onsets lie close together: their spread, from where one reaches 1 per μm to where all do, is 0.01 eV.", "Up to 11 eV, the mean ε₂, smoothed by 0.1 eV, has peaks of 9.4 at 6.5 eV and 2.6 at 10.7 eV.", "Spin–orbit coupling, which is left out, narrows the least direct gap by 0.06 eV, and may move the onsets by as much."]}, "run_times": {"this_property": ["HSE06 single point with band energies (6 atoms, 25 k-points, bands at 2 k-points): 22 s on 16 vCPUs (Intel Xeon).", "r²SCAN+rVV10 single point with independent-particle optics, 2 runs (6 atoms, 64 k-points): 44 s (1 k-point for the optics, 31 empty bands) and 12 min (56 empty bands, k·p interpolation between the k-points) on 4 vCPUs (Intel Xeon).", "Together these used 57 vCPU-minutes."]}}